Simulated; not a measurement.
{"formula": "K3HoAc2Se6", "space_group": "C2/m", "property": "effective masses", "method": {"name": "r²SCAN+rVV10 without spin–orbit coupling or phonons, as the bare bands' conductivity masses, averaged over each edge's carriers at 300 K", "program": "Our DFT code and BoltzTraP2 26.3.1", "known_error": "We have no test with 4f electrons in the core, and in our tests against HSE06 with spin–orbit coupling, r²SCAN's mean masses were 8% off for the electrons of 12 semiconductors and 13% off for the holes of nine, which were mostly too light."}, "notes": ["A carrier's mass is the harmonic mean over directions.", "The distance to the next band is the least at one k-point, among the states within 0.1 eV of the edge.", "Spin–orbit coupling on its heavy atoms can change the masses markedly.", "Real 4f levels, which are left out, can lie within the gap, and then take the place of a band edge.", "Coordinates of k are in the reciprocal axes of the conventional cell.", "The remaining notes are on the crystal's structure and ground state.", "Ho is calculated as trivalent, with its 4f electrons held in the core, so their moment and levels are left out. Its PAW file is pslibrary's, regenerated with an added f projector that was set by agreement with VASP.", "The gap in r²SCAN+rVV10 is usually too narrow, but the 4f levels that are left out, above all Pr's and Tb's, can really lie inside a wide gap, and make the real one narrower still.", "With spin–orbit coupling a gap in r²SCAN+rVV10 is usually too narrow, so it needn't be nearer the real one than the gap without.", "The ground state's values with spin–orbit coupling are our DFT code's without it, plus the changes that VASP finds in r²SCAN, since our DFT code can't add it with our PAW files that hold 4f electrons in the core."], "caution": "The crystal's structure or ground state is in some doubt; see the notes after the results.", "structure": {"cell": {"a": 7.656, "b": 13.263, "c": 7.992, "beta": 108.71}, "sites": [["K", "2a", 0, 0, 0], ["K", "4g", 0, 0.3312, 0], ["Ho", "2d", 0, 0.5, 0.5], ["Ac", "4h", 0, 0.1664, 0.5], ["Se", "4i", 0.2598, 0, 0.7159], ["Se", "8j", 0.2286, 0.3435, 0.7164]], "relaxed_in": "r²SCAN+rVV10", "starting_structure": "a calculated one from the Alexandria database"}, "values": {"electron_mass_mₑ": 0.56, "electron_masses_by_direction_mₑ": {"along b": 0.49, "at 3° from the normal to the bc plane": 0.55, "at 3° from c": 0.68}, "electron_density_of_states_mass_mₑ": 1.1, "effective_density_of_conduction_states_at_300_K_per_cm3": 2.9e+19, "conduction_bottom_at": "zone-boundary point k = (0, 1, 0)", "distance_to_the_next_conduction_band_eV": 0.3, "hole_mass_mₑ": 1.2, "hole_masses_by_direction_mₑ": {"along a": 0.92, "along b": 0.93, "normal to the ab plane": 3.0}, "hole_density_of_states_mass_mₑ": 2.0, "effective_density_of_valence_states_at_300_K_per_cm3": 6.9e+19, "valence_top_at": "Γ", "distance_to_the_next_valence_band_eV": 0.0}, "ground_state": {"method": "r²SCAN+rVV10", "program": "our DFT code", "energy_above_hull_meV_per_atom": 17, "magnetic_order_without_4f_moments": "none"}, "notes_on_the_results": {"notes": ["Two bands meet at the valence top, to within 5 meV.", "The remaining notes are on the crystal's structure and ground state.", "The ground state's band edges weren't searched for again with spin–orbit coupling, so its gap with that may be too wide."]}, "run_times": {"this_property": ["Our DFT code, r²SCAN+rVV10 single point with band energies, 6 runs (12 atoms, 3×3×3 k-mesh): from 23 s (bands at 53 k-points) to 61 s (bands at 320 k-points) on 16 vCPUs, summing to 4.1 min.", "BoltzTraP2, band interpolation and Boltzmann transport (12 atoms, 9 bands, 719 irreducible k-points): 27 s on 4 vCPUs (Intel Xeon).", "Together these used 67 vCPU-minutes."]}}